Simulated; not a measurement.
{"formula": "TeO2", "space_group": "P-1", "property": "phonon spectrum", "method": {"name": "harmonic phonons by finite displacements in r²SCAN+rVV10", "program": "The DFT code for the forces and phonopy 4.13 for the interpolation, with our own scripts for the force constants and sums", "known_error": "In our tests of r²SCAN on insulators without moments, the highest optical frequency at Γ, without any longitudinal shift, was typically 1.3% from the measured one (91 crystals) and the entropy at 298 K 1.2% (62), with nine in ten within about 6 and 4%, but one soft polar mode was 30% too low."}, "notes": ["The force constants are from frozen waves at 8 distinct wavevectors, on a superlattice that is at least 11 Å across.", "The LO–TO splitting is from Born charges and ε∞ found by perturbation theory with r²SCAN.", "The optical frequencies at Γ are without the shift of the longitudinal modes.", "The sums over the modes are given whether or not the crystal survives to each temperature, and leave out anharmonicity and thermal expansion.", "An instability between the calculated wavevectors could be missed, as could a weak one to a uniform strain.", "The Debye temperature is that of a Debye spectrum with the same mean frequency, and can lie far from the usual one, which rests on the sound waves.", "Wavevectors q are in the reciprocal axes of the conventional cell.", "The values leave out spin–orbit coupling.", "The remaining notes are on the crystal's structure and ground state.", "The gap in r²SCAN+rVV10 is typically 20 to 30% too narrow, by our tests."], "caution": "Some of these results are doubtful; see the notes after them.", "structure": {"cell": {"a": 5.586, "b": 6.968, "c": 7.85, "alpha": 107.04, "beta": 93.3, "gamma": 109.71}, "sites": [["Te", "2i", 0.034, 0.0363, 0.2492], ["Te", "2i", 0.2563, 0.6741, 0.9727], ["Te", "2i", 0.3824, 0.6327, 0.4132], ["O", "2i", 0.0251, 0.3487, 0.8869], ["O", "2i", 0.0905, 0.332, 0.2644], ["O", "2i", 0.2585, 0.0039, 0.0766], ["O", "2i", 0.2809, 0.0891, 0.4495], ["O", "2i", 0.382, 0.5144, 0.629], ["O", "2i", 0.4724, 0.6759, 0.1706]], "relaxed_in": "r²SCAN+rVV10", "starting_structure": "a calculated one from the Materials Project"}, "values": {"has_imaginary_modes": false, "highest_frequency_cm-1": 757, "optical_frequencies_at_gamma_cm-1": [66, 79, 84, 92, 95, 110, 116, 129, 130, 137, 142, 157, 164, 170, 172, 191, 197, 218, 220, 224, 239, 246, 265, 270, 285, 289, 299, 317, 342, 344, 372, 378, 383, 425, 426, 430, 465, 501, 513, 526, 543, 562, 598, 607, 633, 663, 670, 680, 688, 721, 733], "highest_longitudinal_frequency_at_gamma_cm-1": 755, "frequencies_at_zone_boundary_cm-1": {"q = (1/2, 0, 1/2)": [18, 53, 62, 67, 84, 86, 93, 104, 113, 119, 127, 140, 143, 147, 150, 161, 166, 174, 198, 202, 203, 220, 225, 246, 250, 256, 275, 280, 310, 312, 320, 340, 357, 373, 378, 393, 423, 434, 437, 464, 498, 515, 525, 558, 580, 595, 600, 631, 657, 667, 690, 699, 739, 747], "q = (0, 0, 1/2)": [37, 49, 51, 56, 71, 83, 87, 95, 97, 127, 130, 141, 142, 147, 154, 166, 168, 180, 181, 191, 206, 222, 243, 245, 260, 267, 272, 282, 291, 312, 314, 330, 356, 376, 403, 404, 422, 425, 458, 462, 511, 514, 541, 565, 570, 584, 616, 633, 673, 676, 710, 714, 726, 749], "q = (1/2, 1/2, 1/2)": [40, 53, 59, 71, 75, 81, 82, 90, 104, 110, 136, 136, 142, 149, 155, 169, 172, 181, 186, 191, 206, 222, 231, 243, 246, 252, 281, 281, 296, 306, 329, 339, 346, 366, 399, 399, 419, 422, 427, 466, 499, 514, 537, 570, 583, 603, 629, 638, 645, 664, 686, 696, 725, 757], "q = (1/2, 0, 0)": [43, 54, 57, 58, 62, 86, 87, 88, 103, 122, 131, 144, 144, 148, 157, 167, 175, 181, 184, 198, 207, 211, 230, 245, 259, 276, 277, 278, 307, 324, 324, 346, 363, 376, 385, 405, 421, 423, 436, 457, 507, 512, 534, 560, 587, 603, 604, 628, 665, 670, 693, 706, 725, 739], "q = (0, 1/2, 0)": [44, 51, 53, 72, 75, 78, 80, 92, 95, 110, 132, 136, 141, 146, 155, 168, 171, 188, 192, 203, 214, 216, 227, 237, 255, 255, 270, 280, 298, 310, 333, 342, 359, 366, 396, 416, 419, 426, 444, 468, 504, 516, 541, 555, 578, 615, 624, 638, 662, 676, 683, 701, 730, 743], "q = (1/2, 1/2, 0)": [46, 55, 57, 71, 71, 80, 81, 99, 100, 115, 123, 131, 133, 155, 160, 161, 180, 183, 185, 194, 213, 215, 237, 251, 258, 266, 272, 293, 298, 310, 331, 339, 350, 356, 401, 409, 411, 414, 433, 456, 495, 509, 543, 560, 590, 604, 631, 635, 656, 667, 683, 706, 719, 743], "q = (0, 1/2, 1/2)": [51, 54, 56, 62, 74, 86, 88, 94, 99, 111, 124, 126, 136, 158, 160, 160, 182, 186, 188, 203, 212, 217, 227, 245, 257, 266, 279, 291, 300, 313, 323, 330, 353, 357, 397, 410, 424, 425, 462, 476, 508, 512, 538, 567, 569, 589, 620, 630, 651, 672, 694, 719, 739, 740]}, "dispersion_cm-1": {"(ζ, 0, 0)": {"ζ = 0": [0, 0, 0, 66, 79, 84, 92, 95, 110, 118, 130, 130, 141, 142, 165, 168, 172, 176, 196, 197, 218, 220, 224, 246, 253, 265, 284, 289, 298, 313, 317, 342, 371, 372, 378, 385, 426, 430, 440, 465, 501, 513, 526, 548, 596, 607, 610, 633, 666, 670, 688, 706, 721, 752], "ζ = 1/4*": [25, 30, 47, 63, 69, 85, 90, 95, 102, 124, 131, 133, 143, 148, 157, 162, 176, 180, 191, 196, 210, 215, 232, 246, 254, 265, 275, 290, 304, 318, 326, 341, 368, 368, 380, 397, 426, 429, 434, 463, 504, 512, 530, 554, 589, 605, 610, 631, 666, 670, 690, 702, 724, 747], "ζ = 1/2": [43, 54, 57, 58, 62, 86, 87, 88, 103, 122, 131, 144, 144, 148, 157, 167, 175, 181, 184, 198, 207, 211, 230, 245, 259, 276, 277, 278, 307, 324, 324, 346, 363, 376, 385, 405, 421, 423, 436, 457, 507, 512, 534, 560, 587, 603, 604, 628, 665, 670, 693, 706, 725, 739]}, "(0, ζ, 0)": {"ζ = 0": [0, 0, 0, 66, 79, 86, 92, 95, 110, 121, 130, 130, 142, 145, 164, 165, 172, 174, 193, 197, 218, 220, 228, 246, 265, 269, 271, 289, 294, 317, 331, 342, 372, 378, 383, 401, 426, 429, 450, 493, 501, 513, 526, 553, 598, 607, 627, 633, 666, 670, 688, 721, 724, 734], "ζ = 1/4*": [20, 34, 49, 71, 78, 80, 85, 87, 104, 114, 131, 132, 141, 146, 161, 163, 174, 181, 190, 198, 218, 219, 229, 245, 255, 263, 273, 279, 306, 316, 323, 344, 361, 369, 393, 414, 422, 426, 444, 472, 506, 514, 540, 555, 580, 615, 629, 633, 660, 675, 687, 708, 731, 739], "ζ = 1/2": [44, 51, 53, 72, 75, 78, 80, 92, 95, 110, 132, 136, 141, 146, 155, 168, 171, 188, 192, 203, 214, 216, 227, 237, 255, 255, 270, 280, 298, 310, 333, 342, 359, 366, 396, 416, 419, 426, 444, 468, 504, 516, 541, 555, 578, 615, 624, 638, 662, 676, 683, 701, 730, 743]}, "(0, 0, ζ)": {"ζ = 0": [0, 0, 0, 66, 79, 85, 92, 95, 110, 117, 130, 131, 142, 145, 165, 168, 170, 172, 197, 198, 218, 220, 224, 246, 254, 265, 282, 287, 289, 317, 330, 342, 353, 372, 378, 424, 425, 426, 445, 472, 501, 513, 526, 547, 581, 607, 631, 633, 670, 680, 688, 721, 724, 752], "ζ = 1/4*": [21, 24, 40, 68, 70, 86, 89, 98, 100, 124, 130, 132, 140, 153, 158, 163, 170, 177, 192, 194, 209, 222, 236, 250, 255, 262, 277, 286, 293, 313, 320, 336, 355, 377, 385, 419, 422, 425, 454, 466, 506, 514, 533, 553, 578, 598, 622, 633, 669, 679, 699, 719, 725, 750], "ζ = 1/2": [37, 49, 51, 56, 71, 83, 87, 95, 97, 127, 130, 141, 142, 147, 154, 166, 168, 180, 181, 191, 206, 222, 243, 245, 260, 267, 272, 282, 291, 312, 314, 330, 356, 376, 403, 404, 422, 425, 458, 462, 511, 514, 541, 565, 570, 584, 616, 633, 673, 676, 710, 714, 726, 749]}}, "density_of_states": {"bin_width_cm-1": 40, "percent_of_modes": [2, 8, 8, 10, 9, 6, 7, 6, 5, 4, 6, 3, 4, 2, 4, 4, 4, 4, 4]}, "mean_frequency_cm-1": 327, "mean_frequency_by_element_cm-1": {"Te": 176, "O": 402}, "debye_temperature_of_the_mean_frequency_K": 627, "widest_gap_cm-1": 0, "zero_point_energy_meV_per_atom": 60.8, "vibrational_free_energy_meV_per_atom": {"50 K": 60, "100 K": 58, "200 K": 46, "298 K": 26, "600 K": -73, "1000 K": -259}, "vibrational_entropy_J_per_K_mol_atoms": {"50 K": 2.5, "100 K": 7.2, "200 K": 16.0, "298 K": 23.2, "600 K": 38.4, "1000 K": 50.6}, "isochoric_heat_capacity_J_per_K_mol_atoms": {"50 K": 4.3, "100 K": 9.4, "200 K": 16.1, "298 K": 19.7, "600 K": 23.3, "1000 K": 24.3}, "isochoric_specific_heat_at_298_K_J_per_g_K": 0.37, "mean_on_site_force_constant_N_per_m": {"Te": 377, "O": 189}, "rms_displacement_along_one_axis_at_298_K_Å": null, "rms_displacement_along_one_axis_at_0_K_Å": null, "rms_displacement_by_axis_at_298_K_Å": null}, "measured": ["Measured on TeO2 (P43212): Debye temperature 232 K (calorimetric, specific heat down to 0.06 K).", "Measured on TeO2 (amorphous): Debye temperature 249 K (298 K, from elastic constants, sound velocity).", "Measured on TeO2 (P43212): Debye temperature 231.9 K (single crystal, 303 K, from elastic constants, resonant ultrasound elastic constants).", "Measured on TeO2 (P41212): heat capacity 63.9 J/(mol K) (298 K).", "Measured on TeO2 (P41212): heat capacity 66.5 J/(mol K) (298 K).", "Measured on TeO2 (P43212): highest zone-centre phonon 786 cm⁻¹ (single crystal, 85 K, Raman scattering).", "Measured on TeO2 (alpha-TeO2 tetragonal, P41212): highest zone-centre phonon 784 cm⁻¹ (single crystal, polarized Raman).", "Measured on TeO2 (P41212): standard entropy 16.99 cal/(mol K) (298 K).", "Measured on TeO2 (P41212): standard entropy 17.7 cal/(mol K), or 24.7 J/(K·mol of atoms) (298 K).", "Measured on TeO2 (P41212): standard entropy 16.99 cal/(mol K), or 23.7 J/(K·mol of atoms) (298 K)."], "ground_state": {"method": "r²SCAN+rVV10", "program": "dft", "energy_above_hull_meV_per_atom": 31, "magnetic_order": "none"}, "notes_on_the_results": {"notes": ["No mode is imaginary at the wavevectors that were calculated. Between them the interpolation dips to 10i cm⁻¹ in a few modes, which is probably its own error. Calculated directly at q = (1/8, 0, −1/4), where it gave 5i, the lowest mode is 17 cm⁻¹.", "The zone's boundary is listed only where a wave doubles the cell. The softest mode there has 79% of its kinetic energy on Te and 21% on O, and moves the atoms mostly along b.", "The spectrum has no gap wider than 6 cm⁻¹.", "The displacements are unsettled and may be far off, and the sums at 50 to 200 K are less sure than the rest, since they rest on the longest waves, which the interpolation makes too soft.", "The dispersion's lines are in the reciprocal axes of the conventional cell, and run from Γ up to the wave that doubles the primitive cell. A point with * is interpolated, which is least sure for the lowest branches, and can make a real mode imaginary. At ζ = 0 the longitudinal modes have their shift for that direction. Here the interpolation may well make the lowest modes too soft.", "The remaining notes are on the crystal's structure and ground state.", "The crystal lies 31 meV per atom above another structure of this formula, a measured one (COD 1530871) in space group P4_32_12, whose strongest bonds, judged by their lengths, form a three-dimensional network."]}, "run_times": {"this_property": ["r²SCAN+rVV10 single point, 272 runs: from 7 s (18 atoms, 64 k-points) to 88 s (144 atoms, 8 k-points) on 16 vCPUs (AMD EPYC), summing to 1.7 h.", "r²SCAN DFPT permittivity and Born charges with their ground state (18 atoms, 48 k-points, further k-points of its own for the field's response): 27 s on 16 vCPUs (AMD EPYC).", "phonopy, phonon spectrum and thermal properties from given force constants (18 atoms): 9 s on 4 vCPUs (AMD EPYC).", "phonopy, phonon density of states from given force constants (18 atoms): 5 s on 4 vCPUs (AMD EPYC).", "phonopy, phonon dispersion from given force constants (18 atoms): 1 s on 4 vCPUs (AMD EPYC).", "Together these used 27 vCPU-hours."]}}